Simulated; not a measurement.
{"material": "amorphous SiO₂/largely crystalline HfO₂ with an oxide layer of 75% Po and 25% Ra", "family": "dipole layers between amorphous silica and largely crystalline hafnia", "design": {"dopant": "Ra", "codopant": "Po", "share": 75}, "added_cations_1e14_per_cm2": {"Po": 5.44, "Ra": 1.81}, "method": "Learned potentials made this structure. NEP89 quenched the two films, and PET-MAD relaxed them, and then, with every mass set to 25 u, melted the middle of the stack at 5000 K, held it at 3200 K for 4.5 ps, cooled it to 1400 K in 9 ps and then to 100 K, and relaxed it. r²SCAN at 500 eV (PAW, Γ point, dipole correction) then relaxed it for up to 12 steps, towards 0.12 eV/Å. Atoms tagged 0 stayed where the potentials put them, and those tagged 2 moved as one body. The undoped stacks' and crystalline oxides' values were calculated beforehand in the DFT code, with the same PAW files. A threshold shift is the vacuum step of a blank, which is the same stack with a layer of HfO₂, less this stack's.", "check_against_measurements": "This method missed its check: for six elements, differences between mean shifts were 0.32 V off, where 0.25 was allowed and predicting no change gives 0.44. That supports a large change's direction, and not its size. The other quantities are unchecked. No measured shift was compared for Po. No measured shift was compared for Ra.", "limits": "There is no silicon channel, gate metal or fixed charge, and the layer was put at the interface by hand. The potentials have no explicit long-range electrostatics. PET-MAD's energies favour large dipoles more than r²SCAN's do, so it probably exaggerates differences between layers. The slab's free faces can set its gap. The melt's height is fixed by an assumed volume for each oxide, which the added thickness mostly repeats.", "note": "This is one small glass. Its step scatters from glass to glass by 0.6 to 1.2 V, depending on the layer, so only the mean of many is a prediction. A state's shares are as the DFT code divides it among the atoms, and another division would give other shares.", "zero_of_the_shifts": "The blank only adds HfO₂ to HfO₂, which should shift nothing, yet its vacuum step lies 0.26 ± 0.05 V from that of the stack with no layer, for an unknown cause. So the zero of these shifts is unsure by about that much, and those from the blank were mostly more negative than the measured ones.", "threshold_shift_of_all_cells_V": {"mean": -1.266, "standard_error": 0.074, "cells": 126, "mean_from_the_stack_with_no_layer": -0.997}, "r2SCAN": {"vacuum_step_hafnia_less_silica_eV": -0.957, "slab_gap_eV": 3.0, "highest_filled_state_shares": {"O": 0.95, "Si": 0.0, "Hf": 0.04, "Po": 0.0, "Ra": 0.0}, "lowest_empty_state_shares": {"O": 0.5, "Si": 0.04, "Hf": 0.02, "Po": 0.45, "Ra": 0.0}, "threshold_shift_V": -0.466, "largest_force_left_eV_per_angstrom": 0.162, "dopants": {"Po": {"effective_coordination_number": 3.76, "oxygen_bond_angstrom": 2.077, "share_of_its_oxygens_on_Si": 0.54, "share_of_its_oxygens_on_Hf": 0.5}, "Ra": {"effective_coordination_number": 6.42, "oxygen_bond_angstrom": 2.769, "share_of_its_oxygens_on_Si": 0.21, "share_of_its_oxygens_on_Hf": 0.79}}, "Si_O_Si_bridges": 39, "oxygens_on_one_Si": 18, "O_O_bonds": 0}, "structure_from_the_learned_potentials": {"cell_angstrom": [10.5, 10.5, 30.0], "elements": "O O Si O O O O O O Si Si O Si Si Si O O O Si O O O Si O O O Si Si O O Si O O O Si O Si O O Si O O O O O Si O Si O Si Si O O Si Si Si O O O O O Si O O O O Si Si O O O O Hf Hf O Hf O O Hf O Hf O O Hf Hf O Hf O Hf O O O O O O Hf O O O O O Hf O Hf O O Hf Hf O O Hf O O O O O O O O O Hf O O O O Hf O O Hf Hf Hf O O Hf O Hf Hf O O O O O Hf O O O Po O Ra Po Po Po Po O O Ra O O Po O O O O O O O", "tags": "1000010001111101010001000001111010010001110111011001110010010001001010101112121211112221212222111111221111212121222121221211221211112222222211221111111111111111111111", "positions_angstrom": [[9.308, 4.114, 15.182], [2.27, 1.735, 8.524], [4.449, 5.534, 6.326], [8.019, 7.15, 5.334], [8.524, 3.012, 6.558], [9.145, 5.204, 10.632], [5.318, 6.712, 5.586], [0.569, 9.319, 8.774], [6.514, 10.289, 7.824], [2.931, 0.783, 9.671], [4.681, 8.955, 13.507], [5.883, 8.67, 9.944], [2.204, 10.236, 12.385], [8.682, 1.641, 12.023], [6.81, 8.898, 8.642], [7.391, 6.869, 11.242], [5.598, 1.404, 5.961], [8.343, 9.031, 9.273], [6.651, 0.181, 6.226], [6.735, 7.722, 7.532], [9.37, 0.597, 7.977], [2.484, 0.561, 16.284], [8.494, 4.187, 7.671], [1.124, 5.967, 8.449], [9.398, 8.479, 7.025], [2.342, 7.92, 7.303], [1.857, 1.486, 6.936], [9.953, 3.865, 10.241], [10.321, 0.191, 14.584], [1.604, 8.432, 16.184], [9.718, 5.664, 14.802], [7.057, 4.287, 8.371], [3.833, 4.595, 12.528], [2.818, 5.676, 6.232], [5.484, 4.293, 8.716], [3.243, 3.208, 14.807], [4.62, 2.615, 6.459], [8.17, 0.663, 5.789], [8.886, 5.684, 7.255], [6.081, 7.739, 11.287], [4.828, 6.765, 11.512], [5.354, 4.378, 10.326], [1.88, 10.378, 6.704], [4.316, 1.458, 10.243], [1.033, 4.134, 10.377], [1.554, 5.621, 9.975], [4.791, 5.529, 7.922], [4.394, 3.86, 13.862], [1.987, 0.471, 10.952], [1.972, 9.331, 7.938], [1.638, 6.504, 6.983], [7.232, 1.721, 11.267], [0.642, 5.782, 15.556], [4.298, 5.301, 11.148], [9.27, 1.555, 6.654], [6.573, 7.714, 5.912], [1.005, 6.746, 10.976], [0.367, 1.914, 6.377], [4.869, 4.063, 5.726], [5.061, 10.381, 14.185], [4.868, 2.918, 8.06], [9.285, 6.987, 6.372], [3.149, 9.836, 8.93], [6.888, 3.966, 17.184], [9.59, 3.572, 8.699], [6.321, 9.27, 5.439], [9.958, 9.759, 13.287], [9.541, 9.507, 8.281], [6.028, 8.734, 12.585], [3.066, 2.214, 6.139], [3.134, 5.518, 10.084], [0.346, 6.641, 5.981], [4.76, 4.461, 20.311], [8.543, 7.352, 20.69], [0.917, 9.288, 12.707], [3.06, 0.853, 23.129], [6.638, 0.904, 21.104], [8.31, 9.945, 22.65], [4.95, 10.256, 20.472], [6.559, 7.54, 24.664], [8.244, 2.224, 20.623], [5.32, 4.773, 14.786], [7.131, 8.998, 20.063], [5.284, 5.106, 16.774], [10.06, 6.101, 23.14], [3.056, 4.726, 24.614], [8.313, 3.436, 24.237], [9.958, 0.895, 21.03], [4.811, 8.688, 24.234], [9.959, 3.398, 20.159], [1.311, 7.217, 22.848], [4.809, 1.971, 22.843], [4.81, 7.219, 22.846], [3.058, 9.977, 24.597], [8.233, 6.912, 18.797], [8.519, 9.842, 18.733], [2.507, 0.851, 13.483], [10.086, 6.072, 21.059], [4.872, 1.003, 19.006], [9.273, 0.128, 12.081], [10.058, 7.539, 24.663], [3.06, 6.1, 23.14], [2.952, 0.361, 20.866], [1.068, 4.494, 20.62], [8.007, 1.325, 18.775], [1.34, 5.406, 18.911], [6.559, 6.103, 23.137], [6.122, 2.288, 18.043], [10.064, 2.286, 24.657], [6.664, 6.413, 20.916], [8.31, 8.69, 24.235], [10.494, 1.865, 16.45], [8.315, 4.695, 22.657], [1.314, 1.97, 22.838], [1.306, 9.942, 22.65], [6.278, 6.867, 16.835], [6.562, 9.982, 24.606], [1.72, 8.26, 20.229], [4.816, 9.943, 22.651], [10.065, 4.729, 24.614], [0.978, 10.035, 20.477], [3.06, 2.283, 24.664], [4.576, 3.644, 18.298], [8.653, 6.532, 15.678], [4.806, 4.693, 22.658], [4.81, 3.436, 24.238], [5.265, 1.701, 16.387], [6.561, 4.729, 24.608], [6.239, 7.517, 18.877], [0.672, 10.191, 16.49], [3.849, 1.271, 15.065], [6.614, 3.397, 20.089], [8.309, 7.22, 22.846], [10.062, 0.851, 23.13], [6.56, 2.289, 24.66], [1.31, 8.686, 24.235], [6.56, 0.854, 23.132], [3.063, 7.537, 24.666], [10.06, 9.98, 24.605], [8.312, 1.97, 22.844], [5.163, 2.462, 13.335], [2.943, 3.544, 20.53], [1.313, 3.435, 24.236], [1.31, 4.691, 22.655], [6.902, 9.16, 17.618], [0.598, 0.007, 18.494], [10.444, 2.469, 14.538], [9.078, 8.509, 13.726], [9.278, 4.755, 17.847], [2.793, 7.035, 19.089], [7.599, 8.315, 15.777], [5.441, 0.989, 11.909], [9.476, 6.986, 11.583], [8.61, 2.123, 13.573], [4.931, 5.93, 18.86], [2.478, 2.161, 18.344], [9.701, 8.916, 20.109], [3.341, 5.968, 16.552], [2.399, 6.926, 15.077], [4.365, 7.875, 14.614], [9.663, 2.581, 11.174], [9.759, 5.762, 13.202], [3.196, 6.022, 20.874], [9.256, 9.242, 16.832], [4.548, 8.53, 19.514], [3.51, 9.236, 12.37]]}, "structure_after_r2SCAN": {"cell_angstrom": [10.5, 10.5, 30.0], "elements": "O O Si O O O O O O Si Si O Si Si Si O O O Si O O O Si O O O Si Si O O Si O O O Si O Si O O Si O O O O O Si O Si O Si Si O O Si Si Si O O O O O Si O O O O Si Si O O O O Hf Hf O Hf O O Hf O Hf O O Hf Hf O Hf O Hf O O O O O O Hf O O O O O Hf O Hf O O Hf Hf O O Hf O O O O O O O O O Hf O O O O Hf O O Hf Hf Hf O O Hf O Hf Hf O O O O O Hf O O O Po O Ra Po Po Po Po O O Ra O O Po O O O O O O O", "tags": "1000010001111101010001000001111010010001110111011001110010010001001010101112121211112221212222111111221111212121222121221211221211112222222211221111111111111111111111", "positions_angstrom": [[9.047, 4.297, 15.189], [2.27, 1.735, 8.524], [4.449, 5.534, 6.326], [8.019, 7.15, 5.334], [8.524, 3.012, 6.558], [9.052, 5.32, 10.573], [5.318, 6.712, 5.586], [0.569, 9.319, 8.774], [6.514, 10.289, 7.824], [2.865, 0.773, 9.68], [4.389, 9.047, 13.485], [5.89, 8.677, 9.946], [1.965, 10.327, 12.314], [8.458, 1.799, 12.041], [6.81, 8.898, 8.642], [7.312, 6.991, 11.498], [5.598, 1.404, 5.961], [8.346, 9.02, 9.272], [6.651, 0.181, 6.226], [6.735, 7.722, 7.532], [9.37, 0.597, 7.977], [2.086, 0.788, 16.242], [8.494, 4.187, 7.671], [1.124, 5.967, 8.449], [9.398, 8.479, 7.025], [2.342, 7.92, 7.303], [1.857, 1.486, 6.936], [9.86, 3.958, 10.251], [10.073, 0.324, 14.537], [1.302, 8.662, 16.209], [9.405, 5.857, 14.815], [7.057, 4.287, 8.371], [3.652, 4.683, 12.462], [2.818, 5.676, 6.232], [5.484, 4.293, 8.716], [2.829, 3.331, 14.697], [4.62, 2.615, 6.459], [8.17, 0.663, 5.789], [8.886, 5.684, 7.255], [5.986, 7.815, 11.343], [4.744, 6.814, 11.476], [5.31, 4.417, 10.324], [1.88, 10.378, 6.704], [4.194, 1.447, 10.352], [0.938, 4.213, 10.433], [1.5, 5.681, 9.999], [4.791, 5.529, 7.922], [4.061, 3.988, 13.866], [1.79, 0.494, 10.85], [1.972, 9.331, 7.938], [1.638, 6.504, 6.983], [6.993, 1.878, 11.334], [0.263, 6.094, 15.66], [4.222, 5.347, 11.108], [9.27, 1.555, 6.654], [6.573, 7.714, 5.912], [0.959, 6.812, 10.989], [0.367, 1.914, 6.377], [4.869, 4.063, 5.726], [4.736, 10.47, 14.204], [4.868, 2.918, 8.06], [9.285, 6.987, 6.372], [3.149, 9.836, 8.93], [6.477, 4.217, 17.171], [9.59, 3.572, 8.699], [6.321, 9.27, 5.439], [9.717, 9.879, 13.259], [9.541, 9.507, 8.281], [5.765, 8.873, 12.582], [3.066, 2.214, 6.139], [3.083, 5.542, 10.023], [0.346, 6.641, 5.981], [4.295, 4.75, 20.29], [8.129, 7.761, 20.718], [0.663, 9.407, 12.638], [2.616, 1.211, 23.13], [6.19, 1.276, 21.108], [7.866, 10.303, 22.651], [4.537, 10.591, 20.461], [6.115, 7.898, 24.664], [7.821, 2.537, 20.62], [4.873, 4.948, 14.842], [6.61, 9.426, 20.043], [4.889, 5.355, 16.82], [9.616, 6.459, 23.141], [2.612, 5.084, 24.615], [7.87, 3.794, 24.237], [9.529, 1.267, 21.035], [4.368, 9.046, 24.235], [9.548, 3.748, 20.148], [0.868, 7.575, 22.849], [4.365, 2.329, 22.844], [4.367, 7.577, 22.846], [2.614, 10.335, 24.598], [7.858, 7.49, 18.775], [8.077, 10.105, 18.699], [2.272, 0.965, 13.382], [9.629, 6.444, 21.044], [4.428, 1.323, 19.0], [9.006, 0.275, 12.081], [9.615, 7.897, 24.664], [2.616, 6.458, 23.141], [2.514, 0.696, 20.863], [0.622, 4.851, 20.625], [7.574, 1.601, 18.774], [0.912, 5.758, 18.907], [6.115, 6.461, 23.138], [5.708, 2.548, 18.038], [9.62, 2.644, 24.658], [6.242, 6.844, 20.864], [7.866, 9.048, 24.236], [10.07, 2.029, 16.431], [7.871, 5.053, 22.658], [0.87, 2.328, 22.839], [0.862, 10.3, 22.651], [5.931, 7.119, 16.879], [6.118, 10.34, 24.607], [1.248, 8.596, 20.202], [4.372, 10.301, 22.652], [9.621, 5.087, 24.615], [0.567, 10.394, 20.491], [2.616, 2.641, 24.664], [4.166, 3.941, 18.276], [8.209, 6.68, 15.551], [4.362, 5.051, 22.658], [4.366, 3.794, 24.239], [4.872, 1.942, 16.361], [6.117, 5.087, 24.609], [5.781, 7.853, 18.923], [0.295, 10.399, 16.498], [3.493, 1.413, 15.054], [6.181, 3.728, 20.077], [7.865, 7.578, 22.847], [9.618, 1.209, 23.131], [6.116, 2.647, 24.66], [0.866, 9.044, 24.236], [6.116, 1.212, 23.132], [2.619, 7.895, 24.667], [9.616, 10.338, 24.606], [7.868, 2.328, 22.844], [4.897, 2.601, 13.392], [2.488, 3.876, 20.501], [0.869, 3.793, 24.237], [0.866, 5.049, 22.656], [6.456, 9.473, 17.541], [0.189, 0.28, 18.477], [10.133, 2.669, 14.568], [8.873, 8.589, 13.621], [8.823, 5.15, 17.888], [2.346, 7.366, 19.119], [7.205, 8.488, 15.832], [5.262, 1.109, 12.047], [9.405, 7.071, 11.601], [8.361, 2.284, 13.593], [4.492, 6.246, 18.873], [1.997, 2.497, 18.305], [9.233, 9.337, 20.181], [2.943, 6.247, 16.597], [2.021, 7.137, 15.113], [4.037, 7.943, 14.552], [9.477, 2.723, 11.222], [9.662, 5.893, 13.22], [2.757, 6.359, 20.882], [8.866, 9.448, 16.808], [4.082, 8.876, 19.468], [3.266, 9.327, 12.316]]}, "run_times": ["melt and quench of 2 cells with the learned potential PET-MAD, 64 runs (166 atoms): 2,063 to 6,003 s each on 4 vCPUs (AMD EPYC, Intel Xeon).", "r²SCAN relaxation, 128 runs (166 atoms): 557 to 3,109 s each on 16 vCPUs (AMD EPYC, Intel Xeon).", "HSE06 single point, 4 runs (166 atoms): 847 to 1,569 s each on 16 vCPUs (AMD EPYC, Intel Xeon)."]}